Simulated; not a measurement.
{"formula": "Ni2Fe3Sn(PO4)6", "space_group": "R3", "property": "magnetic ground state among collinear orders", "method": {"name": "r²SCAN+U (U = 2.4 eV on Ni and 2.5 eV on Fe)", "program": "dft", "known_error": "On oxides and halides with a U in our tests, it told rightly whether a magnet has a net moment or is an antiferromagnet in 158 of 184, missed measured ordered moments by 0.3 μB on average, and gave an order to 10 of 11 that really have none. Its competing phases and elements may have used any of our builds. Put on one zero, their energies agreed within 0.13 meV per atom in nine of ten, but about one magnetic run in fifty ended in another state."}, "notes": ["The moments are spins alone, and a site's is that within a sphere whose radius is about 0.4 of its atom's shortest bond.", "A label such as Ni1 counts that element's sites, in the structure's order.", "The values with spin–orbit coupling rest on a further run, with no atom moved and the spins started along c. All the others leave it out.", "The polarisation is averaged over about 0.1 eV.", "Moments that are too large can reverse the polarisation's sign, as they do in iron."], "caution": "Some of these results are doubtful; see the notes after them.", "values": {"magnetic_order": "ferromagnetic", "kind_of_order_is_decided_in_this_method": false, "net_moment_μB_per_formula_unit": 18.55, "magnetisation_T": 0.5, "site_moments_μB": {"Ni1": 1.76, "Ni2": 1.76, "Fe1": 3.97, "Fe2": 3.98, "Fe3": 3.95, "O2": 0.1, "O3": 0.06, "O4": 0.03, "O5": 0.06, "O6": 0.08, "O7": 0.11, "O8": 0.05}, "spin_polarisation_at_fermi_level_percent": 40, "with_spin_orbit": {"sizes_of_spin_moments_μB": {"Ni": 1.75, "Fe": 3.97}, "net_spin_moment_μB_per_formula_unit": 18.56}, "without_it_on_the_same_k_points": {"sizes_of_spin_moments_μB": {"Ni": 1.76, "Fe": 3.97}, "net_spin_moment_μB_per_formula_unit": 18.57}, "list_of_orders": [{"order": "parallel spins", "energy_meV_per_magnetic_atom": 0}, {"order": "spins opposed in all of the Fe1–Ni1 pairs at 2.90 Å, none of the Fe2–Ni2 pairs at 2.96 Å, none of the Fe1–Fe2 pairs at 4.31 Å and all of the Fe2–Ni1 pairs at 4.97 Å", "energy_meV_per_magnetic_atom": 1.4}, {"order": "spins opposed in all of the Fe1–Ni1 pairs at 2.90 Å, none of the Fe2–Ni2 pairs at 2.96 Å, all of the Fe1–Fe2 pairs at 4.31 Å and none of the Fe2–Ni1 pairs at 4.97 Å", "energy_meV_per_magnetic_atom": 2.9}, {"order": "Fe opposed to Ni (spins opposed in all of the Fe1–Ni1 pairs at 2.90 Å, all of the Fe2–Ni2 pairs at 2.96 Å, none of the Fe1–Fe2 pairs at 4.31 Å and all of the Fe2–Ni1 pairs at 4.97 Å)", "energy_meV_per_magnetic_atom": 10.4}]}, "structure": {"cell": {"a": 8.578, "c": 20.529}, "sites": [["Ni", "3a", 0, 0, 0], ["Ni", "3a", 0, 0, 0.4958], ["Fe", "3a", 0, 0, 0.1415], ["Fe", "3a", 0, 0, 0.3516], ["Fe", "3a", 0, 0, 0.6403], ["Sn", "3a", 0, 0, 0.8541], ["P", "9b", 0.0044, 0.2975, 0.2465], ["P", "9b", 0.0345, 0.6674, 0.4123], ["O", "9b", 0.0057, 0.7993, 0.8083], ["O", "9b", 0.0111, 0.8333, 0.4211], ["O", "9b", 0.0152, 0.2042, 0.3073], ["O", "9b", 0.0171, 0.1836, 0.9231], ["O", "9b", 0.1384, 0.4657, 0.8516], ["O", "9b", 0.1422, 0.675, 0.3527], ["O", "9b", 0.168, 0.6813, 0.7377], ["O", "9b", 0.1676, 0.4883, 0.2372]], "relaxed_in": "r²SCAN+U (U = 2.4 eV on Ni and 2.5 eV on Fe)", "starting_structure": "a calculated one from the Materials Project"}, "ground_state": {"method": "r²SCAN+U", "program": "dft", "energy_above_hull_meV_per_atom": 46}, "notes_on_the_results": {"notes": ["By their coarse meshes of k-points, the list's energies can be several meV off.", "The magnetic order is undecided, since the lowest states are too close to rank with confidence. One of them has a net moment of 14.6 μB per formula unit, and the values are for another.", "This is the lowest state found from 41 collinear starts. The list's distances and energies, per Ni or Fe atom, are from rougher runs with fewer k-points, on the structure relaxed from parallel spins. The list leaves out further states, from +3.9 up.", "The electrons with a U may settle in several states, and this is the lowest that a search found in this cell.", "The ground state's Fermi level lies about 0.1 eV below a gap of about 2.6 eV, with 1 hole between them for every 36 atoms. A functional without exact exchange, or a high symmetry, can spread out a carrier that the real crystal traps. It isn't a half-metal: the majority spin has a gap of 4.75 eV, but the Fermi level lies 0.10 eV below it.", "The crystal comes out as a metal with its U, which suits insulators: a U favours moments, and an order of charges or orbitals that would open a gap can be missed."]}}